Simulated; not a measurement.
{"material": "Pm-3m HfRu(100) on Pnma Ni₂Si(100)", "family": "joints between two conductors", "design": {"substrate": "Ni2Si", "film": "HfRu", "fit": 1}, "method": "One abrupt interface between two stoichiometric slabs in vacuum, at 0 K, with the film strained to the substrate. Indices are on the axes of each space group's standard setting. Each crystal was relaxed beforehand in r²SCAN+rVV10 in VASP. The learned potential PET-MAD ranked its faces and endings, and with D3 chose the arrangement, and but for magnetic metals and some other magnets set the film's thinning and inner displacements and each slab's far face, which DFT holds as they are. r²SCAN+rVV10 in our DFT code (PAW, 480 eV, dipole correction) relaxed up to 6 Å on each side of the interface, and the same atoms of each slab alone, for up to three pairs of endings. The values are those of the pair with the highest work of separation less the cost of its two cuts, which is the potential's less what the bare slabs gain in DFT.", "check_against_measurements": {"summary": "The works were compared with published values for 30 pairs. The 6 pairs of solid elements, whose values rest on estimated surface energies, were 0.27 J/m² off (root mean square), but the 24 of a metal on a carbide, nitride or boride, mostly measured as liquid drops and then raised by 28% (the median by which the solid metals' calculated surface energies exceed their liquids' measured surface tensions), were 1.3 J/m² too high on average, and their differences hardly beat predicting none (1.15 against 1.26 J/m²). The work functions of 41 faces, nearly all of elements, were 0.31 eV off, and 0.11 eV too low on average. Works between other compounds, and the distance, are unchecked. About a fifth of the library was added after this comparison: most of its magnets, ordered alloys and semimetals, every crystal of over 24 atoms, and those with Pr, Nd or a noble gas.", "properties": {"work of separation": {"bar": "missed, with an error in a change of 1.18 J/m², against a bar of 0.45 and 1.44 for predicting no change", "least_change_taken_as_resolved": "1.45 J/m²"}, "contact potential": {"bar": "missed, with an error in a change of 0.41 eV, against a bar of 0.30 and 0.82 for predicting no change", "least_change_taken_as_resolved": "0.45 eV"}}}, "warnings": ["Nothing tests how far the two crystals would react in time, or whether this interface could be grown. Other faces, endings or oxygen contents can give very different values."], "substrate": {"formula": "Ni2Si", "space_group": "Pnma", "lattice_lengths_A": [4.913, 3.698, 6.996], "face": "(100)", "cells_in_the_ending": 1, "outer_planes_before_relaxing": "Ni, Ni at 0.4 Å, NiSi at 1.1 Å, NiSi at 1.7 Å", "on_the_relaxed_bare_face": "each element's outermost atom lies at a depth of 0.0 Å for Ni and 0.8 Å for Si", "bare_work_function_eV": 4.58}, "film": {"formula": "HfRu", "space_group": "Pm-3m", "lattice_lengths_A": [3.219, 3.219, 3.219], "face": "(100)", "cells_in_the_ending": 1, "outer_planes_before_relaxing": "Hf, Ru at 1.6 Å", "on_the_relaxed_bare_face": "each element's outermost atom lies at a depth of 0.0 Å for Hf and 1.5 Å for Ru", "note": "The lattice lengths are the unstrained crystal's, and the bare levels the strained film's.", "bare_work_function_eV": 4.41}, "fit": "5 cells of HfRu(100) on 2 of Ni₂Si(100), with [02-1] along [001], in 51.7 Å² and 100 atoms; the film is strained by +2.7% and −2.8% in the plane and +0.2% along its normal", "values": {"work_of_separation_J_per_m2": 4.93, "shortest_distance_across_A": 2.5, "contact_potential_eV": -0.17}, "standard_errors": {}, "definitions": {"work_of_separation_J_per_m2": "The energy to part the interface into two relaxed slabs, with the film still strained.", "shortest_distance_across_A": "The shortest distance between an atom of the substrate and one of the film.", "contact_potential_eV": "The film's work function less the substrate's, on the bare faces that join."}, "search": ["the learned potential PET-MAD, with D3's dispersion, relaxed 48 placings of 6 pairs of endings, and has a work of separation of 5.35 J/m² for this one", "Ni₂Si ends, before relaxing and in one cell of its face, in Ni, Ni at 0.4 Å, NiSi at 1.1 Å, NiSi at 1.7 Å", "HfRu ends, before relaxing and in one cell of its face, in Hf, Ru at 1.6 Å"], "other_endings": ["in the same DFT with Ni₂Si ending in NiSi, NiSi at 0.7 Å, Ni at 1.4 Å, Ni at 1.8 Å and HfRu ending in Ru, Hf at 1.6 Å, which ranks 0.50 J/m² behind: contact potential −0.73 eV and work of separation 4.44 J/m², with a bare work function of 4.68 eV for Ni₂Si, a bare work function of 3.94 eV for HfRu and Ru–Si nearest across (its joined cell's furthest atom, of Si, moved 0.61 Å)", "in the same DFT with HfRu ending in Ru, Hf at 1.6 Å, which ranks 0.60 J/m² behind: contact potential −0.64 eV and work of separation 4.33 J/m², with a bare work function of 3.94 eV for HfRu and Ru–Ni nearest across (its joined cell's furthest atom, of Si, moved 1.01 Å)"], "bonding": "shortest distance across 2.50 Å (Hf–Ni, the film's atom first); contacts within 1.17 times their covalent radii and 0.7 Å of both atoms' shortest: Hf–Ni 34.8 per nm² at 2.50–3.16 Å, Hf–Si 9.7 per nm² at 2.78–3.05 Å, Ru–Ni 3.9 per nm² at 2.89–2.95 Å", "structure": {"cell_A": [[0.0, 6.996, 0.0], [-7.396, 0.0, 0.0], [0.0, 0.0, 38.4]], "symbols": "Ni Si Si Ni Ni Ni Ni Si Si Ni Ni Ni Ni Si Si Ni Ni Ni Ni Si Si Ni Ni Ni Ni Si Si Ni Ni Ni Ni Si Si Ni Ni Ni Ni Si Si Ni Ni Ni Ni Si Si Ni Ni Ni Ni Si Si Ni Ni Ni Ni Si Si Ni Ni Ni Ru Hf Ru Hf Ru Hf Ru Hf Ru Hf Ru Hf Ru Hf Ru Hf Ru Hf Ru Hf Ru Hf Ru Hf Ru Hf Ru Hf Ru Hf Ru Hf Ru Hf Ru Hf Ru Hf Ru Hf", "substrate_atoms": 60, "positions_from_the_learned_potential_A": [[-2.77, 0.46, 7.34], [-2.77, 2.73, 7.42], [-0.92, 6.28, 7.8], [-0.92, 3.98, 7.93], [-0.92, 1.61, 8.49], [-2.77, 5.44, 8.89], [-2.77, 3.05, 9.69], [-2.77, 0.75, 9.65], [-0.92, 4.26, 10.2], [-0.92, 6.56, 10.28], [-0.93, 1.97, 10.99], [-2.77, 4.97, 11.39], [-2.77, 0.42, 11.96], [-2.77, 2.7, 12.17], [-0.92, 6.2, 12.57], [-0.92, 3.92, 12.76], [-0.92, 1.45, 13.37], [-2.76, 5.54, 13.8], [-2.79, 3.09, 14.39], [-2.76, 0.79, 14.58], [-0.92, 4.29, 15.03], [-0.91, 6.57, 15.24], [-0.99, 2.09, 15.75], [-2.72, 4.98, 16.22], [-2.82, 0.37, 16.85], [-2.76, 2.54, 17.39], [-0.9, 6.15, 17.54], [-1.01, 3.87, 17.68], [-0.84, 1.39, 18.0], [-2.95, 5.56, 18.65], [-6.47, 0.46, 7.34], [-6.47, 2.73, 7.42], [-4.62, 6.28, 7.8], [-4.62, 3.98, 7.93], [-4.62, 1.61, 8.49], [-6.47, 5.44, 8.89], [-6.47, 3.05, 9.69], [-6.47, 0.75, 9.65], [-4.62, 4.26, 10.2], [-4.62, 6.56, 10.28], [-4.62, 1.97, 10.99], [-6.47, 4.97, 11.39], [-6.47, 0.42, 11.96], [-6.47, 2.7, 12.17], [-4.62, 6.2, 12.57], [-4.62, 3.92, 12.76], [-4.63, 1.46, 13.38], [-6.48, 5.5, 13.81], [-6.45, 3.06, 14.46], [-6.48, 0.78, 14.56], [-4.61, 4.29, 15.03], [-4.62, 6.57, 15.14], [-4.57, 1.98, 15.83], [-6.51, 4.97, 16.28], [-6.43, 0.41, 16.82], [-6.47, 2.71, 17.08], [-4.69, 6.16, 17.37], [-4.52, 3.87, 17.38], [-4.7, 1.5, 18.4], [-6.3, 4.58, 18.73], [-4.67, 1.58, 31.06], [-6.89, 2.28, 29.76], [-4.67, 1.58, 28.04], [-6.89, 2.28, 26.5], [-4.67, 1.58, 24.82], [-6.89, 2.28, 23.24], [-4.67, 1.58, 21.54], [-6.95, 2.31, 19.92], [-1.71, 2.98, 31.06], [-3.93, 3.68, 29.76], [-1.71, 2.98, 28.04], [-3.93, 3.68, 26.5], [-1.72, 2.97, 24.85], [-3.94, 3.68, 23.23], [-1.71, 2.96, 21.65], [-3.93, 3.64, 19.96], [-3.19, 5.77, 31.06], [-5.41, 6.48, 29.76], [-3.19, 5.78, 28.04], [-5.41, 6.48, 26.5], [-3.2, 5.78, 24.82], [-5.41, 6.49, 23.25], [-3.21, 5.78, 21.58], [-5.45, 6.53, 20.01], [-0.24, 0.18, 31.06], [-2.45, 0.88, 29.76], [-0.23, 0.18, 28.04], [-2.45, 0.88, 26.5], [-0.23, 0.19, 24.85], [-2.46, 0.88, 23.22], [-0.24, 0.19, 21.66], [-2.43, 0.87, 19.86], [-6.15, 4.38, 31.06], [-0.97, 5.08, 29.76], [-6.15, 4.38, 28.04], [-0.97, 5.08, 26.5], [-6.15, 4.38, 24.83], [-0.98, 5.08, 23.3], [-6.14, 4.38, 21.61], [-0.97, 5.06, 20.16]], "relaxed_positions_A": [[-2.77, 0.46, 7.34], [-2.77, 2.73, 7.42], [-0.92, 6.28, 7.8], [-0.92, 3.98, 7.93], [-0.92, 1.61, 8.49], [-2.77, 5.44, 8.89], [-2.77, 3.05, 9.69], [-2.77, 0.75, 9.65], [-0.92, 4.26, 10.2], [-0.92, 6.56, 10.28], [-0.93, 1.97, 10.99], [-2.77, 4.97, 11.39], [-2.77, 0.42, 11.96], [-2.77, 2.7, 12.17], [-0.92, 6.2, 12.57], [-0.92, 3.92, 12.76], [-0.92, 1.4, 13.41], [-2.76, 5.58, 13.84], [-2.78, 3.07, 14.39], [-2.77, 0.8, 14.7], [-0.93, 4.28, 15.04], [-0.91, 6.56, 15.3], [-0.96, 2.1, 15.81], [-2.72, 4.95, 16.27], [-2.82, 0.37, 16.92], [-2.76, 2.54, 17.48], [-0.9, 6.12, 17.58], [-1.0, 3.86, 17.73], [-0.86, 1.36, 18.11], [-2.94, 5.61, 18.73], [-6.47, 0.46, 7.34], [-6.47, 2.73, 7.42], [-4.62, 6.28, 7.8], [-4.62, 3.98, 7.93], [-4.62, 1.61, 8.49], [-6.47, 5.44, 8.89], [-6.47, 3.05, 9.69], [-6.47, 0.75, 9.65], [-4.62, 4.26, 10.2], [-4.62, 6.56, 10.28], [-4.62, 1.97, 10.99], [-6.47, 4.97, 11.39], [-6.47, 0.42, 11.96], [-6.47, 2.7, 12.17], [-4.62, 6.2, 12.57], [-4.62, 3.92, 12.76], [-4.63, 1.41, 13.42], [-6.48, 5.56, 13.84], [-6.46, 3.07, 14.42], [-6.48, 0.81, 14.71], [-4.61, 4.26, 15.07], [-4.63, 6.54, 15.21], [-4.59, 2.0, 15.87], [-6.5, 4.92, 16.31], [-6.44, 0.4, 16.92], [-6.47, 2.69, 17.22], [-4.7, 6.16, 17.46], [-4.52, 3.87, 17.44], [-4.68, 1.5, 18.48], [-6.31, 4.6, 18.81], [-4.68, 1.61, 31.13], [-6.9, 2.31, 29.82], [-4.68, 1.61, 28.11], [-6.9, 2.31, 26.57], [-4.68, 1.61, 24.89], [-6.9, 2.32, 23.33], [-4.68, 1.61, 21.64], [-6.97, 2.33, 20.04], [-1.73, 3.0, 31.13], [-3.94, 3.71, 29.82], [-1.72, 3.01, 28.11], [-3.94, 3.71, 26.57], [-1.73, 3.01, 24.91], [-3.94, 3.71, 23.32], [-1.73, 3.0, 21.72], [-3.95, 3.68, 20.05], [-3.21, 5.8, 31.13], [-5.42, 6.5, 29.82], [-3.2, 5.81, 28.11], [-5.42, 6.51, 26.57], [-3.21, 5.81, 24.9], [-5.42, 6.51, 23.33], [-3.22, 5.81, 21.66], [-5.47, 6.56, 20.11], [-0.25, 0.21, 31.13], [-2.46, 0.91, 29.82], [-0.24, 0.21, 28.11], [-2.46, 0.91, 26.57], [-0.25, 0.22, 24.91], [-2.47, 0.91, 23.32], [-0.24, 0.23, 21.72], [-2.44, 0.9, 20.01], [-6.16, 4.4, 31.13], [-0.99, 5.11, 29.82], [-6.16, 4.41, 28.11], [-0.99, 5.11, 26.57], [-6.16, 4.41, 24.9], [-0.98, 5.11, 23.38], [-6.15, 4.41, 21.69], [-0.98, 5.09, 20.24]], "largest_force_eV_per_A": 0.044}, "run_times": ["structure search with the learned potential PET-MAD and D3 (100 atoms): 284 s on 16 vCPUs (AMD EPYC).", "r²SCAN+rVV10 relaxation of a slab in our DFT code, 7 runs (40 to 100 atoms): 76 to 471 s each on 16 vCPUs (Intel Xeon).", "r²SCAN+rVV10 single point of a slab in our DFT code, 7 runs (40 to 100 atoms): 80 to 493 s each on 16 vCPUs (Intel Xeon)."]}